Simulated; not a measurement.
{"formula": "SrPd3Si2", "space_group": "P6/mmm", "property": "band gap", "method": {"name": "HSE06, without phonons or spin–orbit coupling", "program": "dft", "known_error": "In our tests HSE06 closed several narrow gaps, of up to 0.3 eV, and an optical one of 0.75 eV. A zero can also be false where the real crystal has a lower symmetry."}, "caution": "The crystal's structure or ground state is in some doubt; see the notes after the results.", "structure": {"cell": {"a": 5.752, "c": 3.724}, "sites": [["Sr", "1a", 0, 0, 0], ["Pd", "3g", 0.5, 0, 0.5], ["Si", "2c", "1/3", "2/3", 0]], "relaxed_in": "r²SCAN", "starting_structure": "a calculated one from the Alexandria database"}, "values": {"band_gap_eV": 0.0}, "ground_state": {"method": "r²SCAN", "program": "dft", "energy_above_hull_meV_per_atom": 55, "band_gap_eV": 0.0, "magnetic_order": "none"}, "notes_on_the_results": {"notes": ["The remaining notes are on the crystal's structure and ground state.", "The crystal lies 55 meV per atom above another structure of this formula, one built by analogy with a form of NaPd₃Si₂, in space group Imm2."]}, "run_times": {"this_property": ["HSE06 single point with band energies (6 atoms, 175 k-points, bands at 9 k-points): 21 s on 16 vCPUs (Intel Xeon)."]}}